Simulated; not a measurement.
{"formula": "TlF3", "space_group": "Pnma", "property": "infrared spectrum", "method": {"name": "r²SCAN, from the harmonic vibrations at Γ and the Born charges", "program": "our DFT code", "known_error": "In our tests of r²SCAN on 200 measured infrared and Raman lines of 41 crystals, half of the frequencies were within 1.6% and nine in ten within 7%, soft ones worst, but no intensity was compared with a measurement."}, "notes": ["By symmetry, the optical modes are 7Ag + 5B1g + 7B2g + 5B3g, seen in Raman spectra alone; 6B1u + 4B2u + 6B3u, seen in infrared spectra alone; and 5Au, seen in neither.", "Only a few kinds of bond are examined in naming a mode's motion, so it may also stretch others.", "The lines are at their harmonic, transverse frequencies. Stability away from Γ wasn't calculated. Intensities are areas, averaged over directions and for a mole of the formula as it's written. A relative one has the largest as 100, and is null where symmetry forbids the line. Brackets give the direction of the field that is absorbed. Only the main shares of the kinetic energy are given.", "The values leave out spin–orbit coupling.", "The remaining notes are on the crystal's structure and ground state.", "The gap of a halide in r²SCAN is typically 25 to 35% too narrow, by our tests."], "caution": "The crystal's structure or ground state is in some doubt; see the notes after the results.", "values": {"infrared_active_lines": 16, "strongest_line_cm-1": 421, "its_intensity_km_per_mol": 209, "total_intensity_km_per_mol": 1071, "highest_polar_longitudinal_frequency_cm-1": 516, "lines": [{"frequency_cm-1": 63, "symmetry": "Au", "relative_intensity": null, "raman_active": false, "kinetic_energy": "Tl 90%"}, {"frequency_cm-1": 63, "symmetry": "B2g", "relative_intensity": null, "raman_active": true, "kinetic_energy": "Tl 96%"}, {"frequency_cm-1": 73, "symmetry": "Ag", "relative_intensity": null, "raman_active": true, "kinetic_energy": "Tl 89%"}, {"frequency_cm-1": 76, "symmetry": "B3g", "relative_intensity": null, "raman_active": true, "kinetic_energy": "Tl 86%"}, {"frequency_cm-1": 102, "symmetry": "Ag", "relative_intensity": null, "raman_active": true, "kinetic_energy": "Tl 91%"}, {"frequency_cm-1": 110, "symmetry": "B1g", "relative_intensity": null, "raman_active": true, "kinetic_energy": "F 63%, Tl 37%"}, {"frequency_cm-1": 115, "symmetry": "B1u (∥ c)", "relative_intensity": 41, "raman_active": false, "kinetic_energy": "F 61%, Tl 39%"}, {"frequency_cm-1": 115, "symmetry": "B1g", "relative_intensity": null, "raman_active": true, "kinetic_energy": "F 57%, Tl 43%"}, {"frequency_cm-1": 123, "symmetry": "B2u (∥ b)", "relative_intensity": 72, "raman_active": false, "kinetic_energy": "F 86%"}, {"frequency_cm-1": 125, "symmetry": "B3u (∥ a)", "relative_intensity": 6, "raman_active": false, "kinetic_energy": "Tl 86%"}, {"frequency_cm-1": 129, "symmetry": "B3g", "relative_intensity": null, "raman_active": true, "kinetic_energy": "F 90%"}, {"frequency_cm-1": 135, "symmetry": "B2g", "relative_intensity": null, "raman_active": true, "kinetic_energy": "F 59%, Tl 41%"}, {"frequency_cm-1": 147, "symmetry": "Au", "relative_intensity": null, "raman_active": false, "kinetic_energy": "F 98%"}, {"frequency_cm-1": 156, "symmetry": "Ag", "relative_intensity": null, "raman_active": true, "kinetic_energy": "F 97%"}, {"frequency_cm-1": 169, "symmetry": "Au", "relative_intensity": null, "raman_active": false, "kinetic_energy": "F 94%"}, {"frequency_cm-1": 184, "symmetry": "B1u (∥ c)", "relative_intensity": 41, "raman_active": false, "kinetic_energy": "Tl 63%, F 37%"}, {"frequency_cm-1": 187, "symmetry": "B2u (∥ b)", "relative_intensity": 8, "raman_active": false, "kinetic_energy": "F 97%"}, {"frequency_cm-1": 201, "symmetry": "B1g", "relative_intensity": null, "raman_active": true, "kinetic_energy": "F 96%"}, {"frequency_cm-1": 203, "symmetry": "B2g", "relative_intensity": null, "raman_active": true, "kinetic_energy": "Tl 51%, F 49%"}, {"frequency_cm-1": 206, "symmetry": "B3u (∥ a)", "relative_intensity": 1, "raman_active": false, "kinetic_energy": "F 91%"}, {"frequency_cm-1": 217, "symmetry": "Au", "relative_intensity": null, "raman_active": false, "kinetic_energy": "F 100%"}, {"frequency_cm-1": 226, "symmetry": "B3u (∥ a)", "relative_intensity": 65, "raman_active": false, "kinetic_energy": "F 81%, Tl 19%"}, {"frequency_cm-1": 232, "symmetry": "Ag", "relative_intensity": null, "raman_active": true, "kinetic_energy": "F 92%"}, {"frequency_cm-1": 232, "symmetry": "B3g", "relative_intensity": null, "raman_active": true, "kinetic_energy": "F 98%"}, {"frequency_cm-1": 247, "symmetry": "B2u (∥ b)", "relative_intensity": 9, "raman_active": false, "kinetic_energy": "F 100%"}, {"frequency_cm-1": 257, "symmetry": "B3u (∥ a)", "relative_intensity": 0, "raman_active": false, "kinetic_energy": "F 99%"}, {"frequency_cm-1": 262, "symmetry": "B3g", "relative_intensity": null, "raman_active": true, "kinetic_energy": "F 100%"}, {"frequency_cm-1": 269, "symmetry": "B1u (∥ c)", "relative_intensity": 0, "raman_active": false, "kinetic_energy": "F 90%"}, {"frequency_cm-1": 284, "symmetry": "B2g", "relative_intensity": null, "raman_active": true, "kinetic_energy": "F 94%"}, {"frequency_cm-1": 286, "symmetry": "Ag", "relative_intensity": null, "raman_active": true, "kinetic_energy": "F 99%", "motion": "stretches Tl–F"}, {"frequency_cm-1": 290, "symmetry": "B1g", "relative_intensity": null, "raman_active": true, "kinetic_energy": "F 100%", "motion": "stretches Tl–F"}, {"frequency_cm-1": 307, "symmetry": "B2u (∥ b)", "relative_intensity": 75, "raman_active": false, "kinetic_energy": "F 95%", "motion": "stretches Tl–F"}, {"frequency_cm-1": 308, "symmetry": "B1u (∥ c)", "relative_intensity": 54, "raman_active": false, "kinetic_energy": "F 96%", "motion": "stretches Tl–F"}, {"frequency_cm-1": 325, "symmetry": "B1g", "relative_intensity": null, "raman_active": true, "kinetic_energy": "F 84%, Tl 16%", "motion": "stretches Tl–F"}, {"frequency_cm-1": 329, "symmetry": "Au", "relative_intensity": null, "raman_active": false, "kinetic_energy": "F 99%", "motion": "stretches Tl–F"}, {"frequency_cm-1": 339, "symmetry": "B2g", "relative_intensity": null, "raman_active": true, "kinetic_energy": "F 98%", "motion": "stretches Tl–F"}, {"frequency_cm-1": 378, "symmetry": "B3g", "relative_intensity": null, "raman_active": true, "kinetic_energy": "F 99%", "motion": "stretches Tl–F"}, {"frequency_cm-1": 387, "symmetry": "Ag", "relative_intensity": null, "raman_active": true, "kinetic_energy": "F 96%", "motion": "stretches Tl–F"}, {"frequency_cm-1": 391, "symmetry": "B1u (∥ c)", "relative_intensity": 10, "raman_active": false, "kinetic_energy": "F 95%", "motion": "stretches Tl–F"}, {"frequency_cm-1": 394, "symmetry": "B2g", "relative_intensity": null, "raman_active": true, "kinetic_energy": "F 97%", "motion": "stretches Tl–F"}, {"frequency_cm-1": 421, "symmetry": "B3u (∥ a)", "relative_intensity": 100, "raman_active": false, "kinetic_energy": "F 93%", "motion": "stretches Tl–F"}, {"frequency_cm-1": 433, "symmetry": "Ag", "relative_intensity": null, "raman_active": true, "kinetic_energy": "F 95%", "motion": "stretches Tl–F"}, {"frequency_cm-1": 436, "symmetry": "B3u (∥ a)", "relative_intensity": 2, "raman_active": false, "kinetic_energy": "F 100%", "motion": "stretches Tl–F"}, {"frequency_cm-1": 486, "symmetry": "B1u (∥ c)", "relative_intensity": 27, "raman_active": false, "kinetic_energy": "F 99%", "motion": "stretches Tl–F"}, {"frequency_cm-1": 505, "symmetry": "B2g", "relative_intensity": null, "raman_active": true, "kinetic_energy": "F 98%", "motion": "stretches Tl–F"}]}, "structure": {"cell": {"a": 5.908, "b": 7.023, "c": 4.828}, "sites": [["Tl", "4c", 0.1296, 0.25, 0.04], ["F", "4c", 0.464, 0.25, 0.8682], ["F", "8d", 0.1627, 0.5675, 0.8405]], "relaxed_in": "r²SCAN", "starting_structure": "a measured one from the Crystallography Open Database"}, "ground_state": {"method": "r²SCAN", "program": "our DFT code", "energy_above_hull_meV_per_atom": 0, "magnetic_order": "none"}, "notes_on_the_results": {"notes": ["The Born charges, as means over directions and each element's atoms, are 3.81 for Tl and −1.27 for F. A line's dipole needn't follow from the mean Born charges, since their principal values run from −2.04 to −0.70 for F.", "The remaining notes are on the crystal's structure and ground state.", "Only estimates put some other structures of this formula higher, so one may still be lower. They rest partly on a stored DFT result in VASP's r²SCAN, shifted by a fit to the scale of our DFT code's r²SCAN, and partly on a structure that a learned potential relaxed, and DFT didn't."]}, "run_times": {"this_property": ["Our DFT code, r²SCAN DFPT Γ-point phonons, permittivity and Born charges with their ground state (16 atoms, 72 k-points, further k-points of its own for the field's response): 61 s on 16 vCPUs (Intel Xeon)."]}}